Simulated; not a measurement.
{"formula": "Sc2Se2S", "space_group": "C2/m", "property": "surface energy and band edges", "of": {"face": "(1 0 -1)", "termination": "Sc2Se2S, with Sc2Se2S at 2.62 Å beneath it as cut"}, "method": {"name": "r²SCAN on a slab, with HSE06 for the band edges that are marked so", "program": "dft", "known_error": "In our tests on ten faces, ionisation energies were on average 0.4 eV off in HSE06 and 0.8 in r²SCAN, and up to 1.1 and 1.7 too low (MgO), and seven faces' affinities 0.3 and 0.4 eV off on average, and up to 0.9 and 1.2; the surface energy is untested."}, "notes": ["The cut breaks 4.5 Sc–S (2.59 to 2.66 Å) and 4.5 Sc–Se (2.67 Å) bonds per nm², for the two new faces together.", "The slab is bare and stoichiometric. A learned potential (PET-OMat) chose its cut and starting positions, from which r²SCAN relaxed it, with its middle held. A reconstruction may have been missed."], "structure": {"cell": {"a": 6.524, "b": 11.458, "c": 6.487, "beta": 107.19}, "sites": [["Sc", "2a", 0, 0, 0], ["Sc", "2d", 0, 0.5, 0.5], ["Sc", "4g", 0, 0.3376, 0], ["Se", "8j", 0.2422, 0.164, 0.252], ["S", "4i", 0.2746, 0, 0.7685]], "relaxed_in": "r²SCAN", "starting_structure": "a calculated one, made by putting other elements into a structure from the Materials Project or the Crystallography Open Database and relaxing it with the learned potential PET-OMat", "slab": {"atoms": 60, "thickness_A": 15.7, "surface_cell": {"a": 7.72, "b": 11.46, "gamma": 90.0}}}, "values": {"surface_energy_J_per_m2": 0.49, "ionisation_energy_eV": 5.56, "electron_affinity_eV": 4.55, "ionisation_energy_hse06_eV": 5.81, "electron_affinity_hse06_eV": 4.28, "gap_at_face_eV": 1.01, "tensile_surface_stress_averaged_over_directions_N_per_m": 1.1, "outer_atoms_move_out_from_slab_middle_A": {"Se": {"least": 0.05, "greatest": 0.39}, "S": -0.05, "Sc": -0.15}}, "ground_state": {"method": "r²SCAN", "program": "dft", "energy_above_hull_meV_per_atom": 8, "magnetic_order": "none"}, "notes_on_the_results": {"notes": ["The remaining notes are on the crystal's structure and ground state.", "At its size, the gap in r²SCAN is typically 20 to 40% too narrow, by our tests, and can be under half the real one."]}, "run_times": {"this_property": ["The learned potential PET-OMat, first guess at the structure, which DFT may not use (10 atoms): 7 s on 4 vCPUs (Intel Xeon).", "The learned potential PET-OMat, screening and relaxations of candidate slabs, 3 runs (at most 128 atoms): from 35 s (1 face) to 3.8 min (17 faces) on 16 vCPUs, summing to 5.0 min.", "r²SCAN relaxation in a fixed cell, 6 runs (cell with vacuum): from 11 s (30 atoms, 9 k-points, 5 steps) to 38 s (60 atoms, 4 k-points, 5 steps) on 16 vCPUs (AMD EPYC), summing to 2.4 min.", "r²SCAN single point, 7 runs (cell with vacuum): from 14 s (40 atoms, 4 k-points) to 28 s (60 atoms, 6 k-points) on 16 vCPUs, summing to 2.4 min.", "r²SCAN single point, 5 runs: from 5 s (10 atoms, 60 k-points) to 41 s (40 atoms, 4 k-points, cell with vacuum) on 4 vCPUs (AMD EPYC), summing to 87 s.", "r²SCAN single point with band energies, 3 runs (cell with vacuum): from 49 s (60 atoms, 6 k-points, bands at 14 k-points) to 77 s (40 atoms, 16 k-points, bands at 20 k-points) on 16 vCPUs, summing to 3.0 min.", "r²SCAN single point with band energies, 2 runs (10 atoms, bands at 1 k-point): 9 s (30 k-points) and 13 s (80 k-points) on 4 vCPUs (AMD EPYC).", "HSE06 single point with band energies (10 atoms, 80 k-points, bands at 2 k-points): 23 s on 16 vCPUs (AMD EPYC).", "HSE06 single point, 3 runs (4 k-points, cell with vacuum): from 6.2 min (30 atoms) to 70 min (40 atoms) on 16 vCPUs (AMD EPYC), summing to 2.3 h.", "Together these used 41 vCPU-hours.", "These runs were for 3 cuts of its faces together."]}}